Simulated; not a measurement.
{"formula": "La7Rh2Ge2", "space_group": "Imm2", "property": "plasma frequency and Fermi velocity", "method": {"name": "r²SCAN", "program": "The DFT code and BoltzTraP2 26.3.1", "known_error": "In our tests on 28 metals, its plasma frequencies missed the measured ones by 13% in the median and were mostly too high, most of all in the magnets Fe and FeSn, at 1.7 and 2.6 times the measured."}, "notes": ["BoltzTraP2 interpolated the bands from 818 irreducible k-points. The sums over the Fermi surface are at 300 K, without spin–orbit coupling. The plasma frequency is Drude's, unscreened. All electrons are taken to have one mean free path λ, which isn't calculated. Correlations that make electrons heavier are left out.", "These are the figures of the magnetic order that is given, and can change much with that order."], "caution": "The crystal's structure or ground state is in some doubt; see the notes after the results.", "values": {"plasma_frequency_eV": 1.58, "rms_fermi_velocity_1e5_m_per_s": 1.93, "resistivity_times_mean_free_path_1e-16_ohm_m2": 41.9, "lowest_plasma_frequency_eV": 1.33, "highest_plasma_frequency_eV": 1.96, "resistivity_times_mean_free_path_along_best_axis_1e-16_ohm_m2": 28.5, "resistivity_times_mean_free_path_along_worst_axis_1e-16_ohm_m2": 56.0, "spin_polarisation_of_current_percent": 30}, "structure": {"cell": {"a": 4.437, "b": 14.533, "c": 9.855}, "sites": [["La", "2a", 0, 0, 0], ["La", "4d", 0, 0.1087, 0.4113], ["La", "4d", 0, 0.3199, 0.6496], ["La", "4d", 0, 0.3708, 0.2309], ["Rh", "2a", 0, 0, 0.6733], ["Rh", "2b", 0, 0.5, 0.7078], ["Ge", "4d", 0, 0.2295, 0.9428]], "relaxed_in": "r²SCAN", "starting_structure": "a calculated one from the Alexandria database"}, "ground_state": {"method": "r²SCAN", "program": "dft", "energy_above_hull_meV_per_atom": 83, "magnetic_order": "ferromagnetic", "kind_of_order_is_decided_in_this_method": false}, "notes_on_the_results": {"notes": ["The plasma frequency is 1.96 eV along a, 1.36 along c and 1.33 along b, with a root mean square of 1.58.", "The resistivity times λ is 28.5 × 10⁻¹⁶ Ω m² along a, 53.6 along b and 56.0 along c, with a harmonic mean of 41.9.", "The mean plasma frequency is 1.27 eV for the majority spin and 0.93 eV for the minority spin, which add in squares. In these sums the two spins have 0.46 and 0.28 states per eV and atom, with root-mean-square velocities of 1.98 and 1.84 × 10⁵ m/s. With one relaxation time, the current's spin polarisation is 30%, in favour of the majority spin.", "The remaining notes are on the crystal's structure and ground state.", "The magnetic order is undecided, since a rougher run with opposed spins, which are slight within the atomic spheres, ended near or below parallel spins and wasn't followed up. DFT often gives a metal weak moments that the real one lacks, so this one's may not be real."]}, "run_times": {"this_property": ["r²SCAN single point with band energies, 8 runs (11 atoms, 288 k-points, spin-polarised): from 97 s (bands at 356 k-points) to 5.8 min (bands at 409 k-points) on 16 vCPUs, summing to 27 min.", "BoltzTraP2, band interpolation and Boltzmann transport, 4 runs (11 atoms): from 3 s (12 bands, 54 irreducible k-points) to 6 s (14 bands, 818 irreducible k-points) on 4 vCPUs (AMD EPYC), summing to 18 s.", "Together these used 7.1 vCPU-hours."]}}